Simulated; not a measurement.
{"formula": "Sr3SiO", "space_group": "Pnma", "property": "Seebeck coefficient against doping and temperature", "of": {"carriers": "electrons"}, "method": {"name": "Boltzmann equation at a constant relaxation time, on r²SCAN's bands with spin–orbit coupling and without rVV10", "program": "The DFT code and BoltzTraP2 26.3.1", "known_error": "In our tests on 18 doped crystals with gaps under 1 eV in r²SCAN, it missed 76 measured coefficients by 24 μV/K in the median, and nine in ten by under 100. Our checks add no k-points between the lines that a note describes, so a value can occasionally be off by several times what they show, above all where many bands cross near an edge, as in a supercell."}, "notes": ["The undoped values hang on the gap, and the coefficient above all on the assumption that electrons and holes have the same relaxation time. At 300 K they hold only for a perfect crystal, since a real one's defects can outnumber so few carriers.", "Each mass is that of one parabolic band with as many electrons and the same conductivity or Seebeck coefficient. Those are of the electrons alone, and count the undoped crystal's own among them.", "The values without an axis are for grains of all orientations side by side.", "While one sign of carrier conducts, the coefficient depends on how the relaxation time changes with energy, and not on its length. The second set of values has scattering in proportion to the density of states, which in doped crystals missed measurements by more, nearly always falling short, and sometimes had the wrong sign.", "The highest power factor is sought among the dopings of 10¹⁷ to 10²¹ per cm³ that give the coefficient the carriers' own sign, and leave the Fermi level within 0.5 eV of the gap.", "Doping only moves the Fermi level in the static crystal's bands, which is crude at 10²¹ per cm³. Phonon drag and polarons are left out, and whether the crystal can be so doped or so heated isn't calculated."], "caution": "Some of these results are doubtful; see the notes after them.", "values": {"net_doping_per_cm3": [1e+18, 1e+19, 1e+20, 1e+21], "seebeck_coefficient_microvolt_per_K": {"300 K": [-353, -184, -70, -24], "600 K": [-437, -289, -132, -47], "900 K": [null, -310, -181, -68]}, "seebeck_coefficient_with_scattering_by_density_of_states_microvolt_per_K": {"300 K": [-257, null, -26, -8], "600 K": [-360, -192, -60, -13], "900 K": [null, -238, -98, -19]}, "seebeck_coefficient_by_axis_microvolt_per_K": {"a": {"300 K": [null, null, -77, null], "600 K": [null, null, null, null], "900 K": [null, null, null, null]}, "b": {"300 K": [-330, -159, -60, null], "600 K": [-422, -263, -116, null], "900 K": [null, -296, -165, null]}, "c": {"300 K": [null, null, null, null], "600 K": [null, null, null, null], "900 K": [null, null, null, null]}}, "conductivity_over_relaxation_time_1e18_per_ohm_m_s": {"300 K": [0.12, null, 7.9, null], "600 K": [0.096, 0.87, 7.2, null], "900 K": [null, null, null, null]}, "conductivity_over_relaxation_time_by_axis_1e18_per_ohm_m_s": {"a": {"300 K": [null, null, 7.5, null], "600 K": [null, null, null, null], "900 K": [null, null, null, null]}, "b": {"300 K": [0.2, 1.7, 9.2, null], "600 K": [0.13, 1.2, 8.3, null], "900 K": [null, 0.98, 7.3, null]}, "c": {"300 K": [null, null, null, null], "600 K": [null, null, null, null], "900 K": [null, null, null, null]}}, "undoped_seebeck_coefficient_microvolt_per_K": {"300 K": null, "600 K": null, "900 K": null}, "undoped_seebeck_coefficient_with_scattering_by_density_of_states_microvolt_per_K": {"300 K": null, "600 K": null, "900 K": null}, "undoped_seebeck_coefficient_by_axis_microvolt_per_K": {"a": {"300 K": null, "600 K": null, "900 K": null}, "b": {"300 K": null, "600 K": null, "900 K": null}, "c": {"300 K": null, "600 K": null, "900 K": null}}, "undoped_conductivity_over_relaxation_time_1e18_per_ohm_m_s": {"300 K": null, "600 K": null, "900 K": null}, "undoped_conductivity_over_relaxation_time_by_axis_1e18_per_ohm_m_s": {"a": {"300 K": null, "600 K": null, "900 K": null}, "b": {"300 K": null, "600 K": null, "900 K": null}, "c": {"300 K": null, "600 K": null, "900 K": null}}, "undoped_carriers_of_each_sign_per_cm3": {"300 K": 350000000000000.0, "600 K": 1.9e+17, "900 K": 2.3e+18}, "fermi_level_above_the_conduction_band_bottom_eV": {"300 K": [-0.03, 0.04, 0.17, 0.5], "600 K": [-0.14, -0.02, 0.14, 0.49], "900 K": [-0.2, -0.1, 0.11, 0.47]}, "conductivity_mass_in_electron_masses": {"300 K": [0.24, null, 0.36, null], "600 K": [0.31, 0.32, 0.39, null], "900 K": [null, null, null, null]}, "seebeck_mass_in_electron_masses": {"300 K": [0.34, 0.39, 0.52, 0.81], "600 K": [0.45, 0.47, 0.55, 0.79], "900 K": [null, 0.53, 0.59, 0.78]}, "highest_power_factor_over_relaxation_time_1e10_W_per_m_K2_s": {"300 K": null, "600 K": null, "900 K": null}, "doping_at_that_power_factor_per_cm3": {"300 K": null, "600 K": null, "900 K": null}, "seebeck_coefficient_at_that_power_factor_microvolt_per_K": {"300 K": null, "600 K": null, "900 K": null}, "gap_of_these_bands_eV": 0.5}, "structure": {"cell": {"a": 7.099, "b": 10.044, "c": 7.103}, "sites": [["Sr", "4c", 0.0069, 0.25, 0.0559], ["Sr", "8d", 0.2235, 0.0289, 0.7233], ["Si", "4c", 0.4811, 0.25, -0.004], ["O", "4a", 0, 0, 0]], "relaxed_in": "r²SCAN+rVV10", "starting_structure": "a measured one from the Crystallography Open Database"}, "ground_state": {"method": "r²SCAN+rVV10", "program": "dft", "energy_above_hull_meV_per_atom": 0, "magnetic_order": "none"}, "notes_on_the_results": {"notes": ["The undoped crystal's own electrons and holes change the coefficient by 10 μV/K or more up to 10¹⁸ per cm³ at 600 K and up to 10¹⁹ at 900 K, and the second set's often at heavier doping and lower temperature too. Those values hang on the gap, and on giving electrons and holes the same relaxation time. r²SCAN usually makes a gap too narrow. HSE06 gives these bands a gap of 0.71 eV.", "The bands have a gap of 0.50 eV, against a gap of 0.50 eV without spin–orbit coupling.", "Within 0.3 eV of their bottom, the conduction bands have minima at Γ (one valley) and at Γ (one valley, 0.06 eV higher).", "The sums count the calculated bands' states within 1.2 eV of the band edges, with BoltzTraP2's limit on the Fermi function's argument (fd._FD_XMAX) set to 60. For the second set, our script finds the mean squared velocity at each energy in bins of 0.005 meV, on up to eight randomly shifted k-meshes.", "BoltzTraP2 interpolated the bands from 633 k-points that symmetry leaves distinct, and misses further points near the edges by about 2 meV. The crystal's lattice planes lie up to 10.0 Å apart, so each k-point near a band edge was put on a line of 16 across the zone, at right angles to those planes. As a check, the sums were repeated with lines of half as many, and with a Fourier series that is smoother from one line to the next, each time with other random shifts. That changes the given tables of Seebeck coefficients and conductivities by 5% or less, with a coefficient's size taken as at least 86 μV/K and at most 500. Any that it changes by over 5%, or doesn't give, is null, as is an axis's coefficient wherever its conductivity is. So is any mass or power factor that rests on one, or itself changes by over 10%, or whose best doping isn't settled.", "The remaining notes are on the crystal's structure and ground state.", "In r²SCAN+rVV10, a gap as narrow as this crystal's is often half the real one, or less."]}, "run_times": {"this_property": ["r²SCAN single point, 2 runs (20 atoms): 18 s (24 k-points) and 39 s (72 k-points) on 4 vCPUs.", "r²SCAN single point with band energies (20 atoms, 54 k-points, bands at 74 k-points): 26 s on 16 vCPUs (AMD EPYC).", "r²SCAN single point with band energies (20 atoms, 54 k-points, bands at 5 k-points): 11 s on 4 vCPUs (AMD EPYC).", "r²SCAN+SOC single point with band energies, 7 runs (20 atoms, 36 k-points): from 2.1 min (bands at 24 k-points) to 35 min (bands at 158 k-points) on 16 vCPUs, summing to 85 min.", "BoltzTraP2, band interpolation and Boltzmann transport, 3 runs (20 atoms, 17 bands): from 22 s to 28 s (both of those: 633 irreducible k-points) on 4 vCPUs (AMD EPYC), summing to 76 s.", "BoltzTraP2, band interpolation and search for valleys (20 atoms, 17 bands, 164 irreducible k-points): 4 s on 4 vCPUs (AMD EPYC).", "Together these used 23 vCPU-hours."]}}